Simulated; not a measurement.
{"formula": "SrPdGa3", "space_group": "Cmcm", "property": "vacancy", "of": {"defect": "Ga vacancy", "site": ["Ga", "4c", 0, 0.6599, 0.25], "charge": 0}, "method": {"name": "r²SCAN supercell, relaxed in a fixed cell", "program": "dft", "known_error": "In 25 pure metals the vacancy's energy was 0.3 eV from the measured one on average and up to 1.1 eV off; no alloy or metallic compound was checked, and of magnetic compounds only two oxides, whose O vacancies were 0.3 and 0.9 eV too high."}, "notes": ["It is in a supercell of 60 atoms that repeats every 10.5 Å.", "In the compound the chemical potential of Ga is at most its element's, and wherever it is lower, the vacancy costs less by as much.", "An element's sites are numbered in the order in which the structure lists them."], "values": {"formation_energy_with_its_atom_put_in_its_element_eV": 1.51, "the_same_with_no_atom_moved_eV": 1.72, "element_as": "α-Ga (space group Cmce)", "change_of_net_moment_muB": 0.0}, "structure": {"cell": {"a": 6.431, "b": 10.451, "c": 5.991}, "sites": [["Sr", "4c", 0, 0.2351, 0.25], ["Pd", "4c", 0, 0.9011, 0.25], ["Ga", "4c", 0, 0.6599, 0.25], ["Ga", "8e", 0.2804, 0, 0]], "relaxed_in": "r²SCAN", "starting_structure": "a calculated one from the Materials Project"}, "ground_state": {"method": "r²SCAN", "program": "dft", "energy_above_hull_meV_per_atom": 0, "magnetic_order": "none"}, "notes_on_the_results": {"notes": ["Of the sites that DFT relaxed, the cheapest is Ga1.", "Relaxing moves the nearest atoms: 1 Pd by 0.29 Å outwards; 4 Ga by 0.08 Å inwards.", "A learned potential (PET-OMat) gave DFT its first guesses, and found no other low minimum by pushing the atoms around this vacancy. Also relaxed: Ga2, 0.17 eV higher (its largest move is Pd's 0.15 Å). That comparison is only on the relaxation's coarser k-points."]}, "run_times": {"this_property": ["The learned potential PET-OMat, relaxations of a supercell with a vacancy (59 atoms, 2 defect positions): 50 s on 16 vCPUs (AMD EPYC).", "r²SCAN relaxation in a fixed cell, 3 runs (3×3×3 k-mesh, 4 steps): from 49 s (60 atoms) to 82 s (59 atoms) on 16 vCPUs (AMD EPYC), summing to 3.2 min.", "r²SCAN single point, 8 runs: from 13 s (10 atoms, 864 k-points) to 2.7 min (59 atoms, 144 k-points) on 16 vCPUs, summing to 12 min.", "r²SCAN single point (10 atoms, 162 k-points): 16 s on 4 vCPUs (AMD EPYC).", "Together these used 4.4 vCPU-hours.", "Its runs, timed or not, include those on the perfect crystal, but not any shared ones behind its element's energy."]}}